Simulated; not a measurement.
{"material": "amorphous In₁₄Sn₈Se₇₈", "nominal_atomic_percent": {"In": 14.0, "Se": 78.0, "Sn": 8.0}, "how_its_cells_were_made": "A learned potential (a NEP) cooled 6 melts of about 100 atoms (starting temperature 1200 K) at 0.7 K/ps, under 0.3 GPa, and another, PET-MAD, annealed them. VASP, in r²SCAN+rVV10 without spin, then relaxed each glass's atoms and volume at 0 K. The melts were cooled under a load, which was chosen to bring six trial glasses near their measured densities. So fast a quench leaves more disorder than a real glass has, and the composition may really crystallise or unmix.", "cells": 6, "density": {"method": "The volume that VASP's r²SCAN+rVV10 gave after the learned potential's quench.", "known_error": "It was about 4% under the measured density in 32 chalcogenide glasses and films.", "g_per_cm3": 4.95}, "thermal_conductivity": {"method": "Calculated by the harmonic theory of Allen and Feldman, in r²SCAN+rVV10 without spin, by our plane-wave PAW DFT code. That relaxed each cell's atoms again at its volume, to 0.003 eV/Å, and found its force constants by perturbation theory, at 300 eV and Γ. They were interpolated to 4×4×4 wavevectors, with the long-ranged forces of the Born charges. Those forces are left out in cells 2, 3 and 6, where the filled and empty levels at that k-point, which may be a defect's, lie within 0.5 eV, and the levels there are smeared by 0.05 eV. A mode's diffusivity sums its couplings to the others by the heat flux, and we gave that sum's delta function a Gaussian's standard deviation of 0.37 meV, which is four spacings of the lower half of the modes. The modes have Bose–Einstein statistics, and the structure is frozen at every temperature. Anharmonicity, the long free paths of sound waves, any electrons' heat and a film's interfaces are left out.", "known_error": "It usually reads low, and it failed its check on changes. For about 35 chalcogenide glasses and films at room temperature, it gave a median of about 0.75 of the measured value, and 0.6 to 1.15 for eight in ten. Most bulk selenides read about 0.7, as did Ge₂Sb₂Te₅, the best-measured film, while one laboratory's films and two Te-rich glasses mostly read high. It followed the changes among bulk Ge–Ga–Se glasses, but among like tellurides it did worse than assuming none. Other temperatures are unchecked, and many such glasses soften or crystallise below 600 K.", "numerical_tests": "In tests on about ten chalcogenide cells, another k-point moved the value at 300 K by up to 4%, and the recommended 500 eV by about 1% at most. Leaving out the Born charges' forces lowered it by 2 to 6%. VASP's force constants, with our own sum, gave 7% more in one cell. Twice the atoms moved GeSe₂'s by −1 ± 3%.", "at_300_k_w_per_m_k": 0.152, "its_standard_error_over_the_cells": 0.004, "by_cell_at_300_k_w_per_m_k": {"1": 0.167, "2": 0.148, "3": 0.157, "4": 0.138, "5": 0.144, "6": 0.161}, "thermal_diffusivity_at_300_k_mm2_per_s": 0.112, "by_temperature_w_per_m_k": {"100 K": 0.139, "150 K": 0.147, "200 K": 0.15, "250 K": 0.151, "300 K": 0.152, "400 K": 0.153, "500 K": 0.154, "600 K": 0.154}}, "minimum_thermal_conductivity": {"method": "Cahill and Pohl's formula, for comparison, with the speeds of sound from Voigt's averages of VASP's r²SCAN+rVV10 elastic constants. For those a learned potential proposed how the ions follow a strain.", "known_error": "It reads high. For about 35 chalcogenides, the value at 300 K was a median 1.3 times the measured one, and 1.1 to 2.1 for eight in ten. Such cells' Young's moduli average about 14% under the measured ones, so the speeds are probably a little low.", "longitudinal_and_transverse_speeds_km_per_s": [2.37, 1.28], "at_300_k_w_per_m_k": 0.28, "at_high_temperature_w_per_m_k": 0.29}, "thermodynamics": {"method": "Our harmonic sums over the same r²SCAN+rVV10 modes of our DFT code, at constant volume.", "known_error": "They weren't checked against measurements. They leave out anharmonicity, expansion, the glass transition and the configurational entropy.", "heat_capacity_j_per_g_k": {"100 K": 0.211, "150 K": 0.246, "200 K": 0.262, "250 K": 0.27, "300 K": 0.275, "400 K": 0.28, "500 K": 0.282, "600 K": 0.283}, "vibrational_entropy_at_300_k_j_per_k_and_mole_of_atoms": 43.2, "zero_point_energy_mev_per_atom": 23.8}, "vibrations": {"method": "Our sums over the same harmonic r²SCAN+rVV10 modes and Allen–Feldman diffusivities of our DFT code, with the cells pooled. A participation ratio is 1 where all atoms share a mode's energy equally.", "known_error": "They weren't checked against measurements. In four cells of various glasses, VASP's wavenumbers agreed within about 5 cm⁻¹ (root mean square). So small a cell describes the lowest band poorly, and overstates a localised mode's participation ratio.", "columns": ["per cent of the modes", "their mean diffusivity in mm²/s", "per cent of the conductivity at 300 K", "their mean participation ratio at Γ", "per cent of the infrared intensity at Γ, by the Born charges of cells 1, 4 and 5"], "by_wavenumber_per_cm": {"0 to 20": [2.3, 0.494, 10.6, 0.3, 0.2], "20 to 40": [9.1, 0.273, 23.0, 0.46, 1.6], "40 to 60": [12.3, 0.196, 22.4, 0.46, 3.5], "60 to 80": [11.6, 0.146, 15.5, 0.45, 4.9], "80 to 100": [9.8, 0.113, 10.2, 0.4, 6.2], "100 to 120": [7.8, 0.082, 5.9, 0.32, 5.7], "120 to 140": [5.7, 0.051, 2.6, 0.23, 8.2], "140 to 160": [6.2, 0.036, 2.0, 0.16, 10.9], "160 to 180": [7.0, 0.041, 2.5, 0.19, 15.6], "180 to 200": [5.8, 0.035, 1.7, 0.16, 11.3], "200 to 220": [6.2, 0.031, 1.7, 0.16, 14.6], "220 to 240": [6.0, 0.024, 1.2, 0.12, 10.1], "240 to 260": [5.0, 0.011, 0.5, 0.08, 4.9], "260 to 280": [4.2, 0.006, 0.2, 0.05, 1.4], "280 to 300": [0.8, 0.001, 0.0, 0.02, 0.8], "300 to 320": [0.1, 0.0, 0.0, 0.02, 0.1]}}, "dielectric_response": {"method": "Perturbation theory in r²SCAN+rVV10 by our DFT code, on one shifted k-point, with the ions' part from the harmonic modes at Γ. One soft mode can dominate that part in a cell, so these are medians over cells 1, 4 and 5.", "known_error": "These weren't checked against measurements, and defect levels in a quenched cell's gap can inflate them. In 99 chalcogenide cells the electronic constant was a median 6% above that of a method in VASP, and the static one 9%. In cell 4, the program warned that the k-points may be too few for this response.", "electronic_dielectric_constant": 8.44, "static_dielectric_constant": 14.0, "mean_born_charges_e": {"In": 2.99, "Se": -0.86, "Sn": 3.16}}, "run_times": ["r²SCAN+rVV10 relaxation, perturbation theory with a field and Allen–Feldman sums in our DFT code, 3 runs (100 atoms): 959 to 1,273 s each on 16 vCPUs (AMD EPYC, Intel Xeon).", "r²SCAN+rVV10 relaxation, perturbation theory and Allen–Feldman sums in our DFT code, 3 runs (100 atoms): 909 to 1,024 s each on 16 vCPUs (AMD EPYC)."]}